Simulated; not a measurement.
{"formula": "SrGaF5", "space_group": "I4/m", "property": "relaxed structure and formation energy", "method": {"name": "r²SCAN", "program": "dft", "known_error": "On oxides and halides in our tests, it missed measured formation enthalpies by 0.07 eV per atom and volumes by 1% on average. Its competing phases and elements may have used any of our builds. Put on one zero, their energies agreed within 0.13 meV per atom in nine of ten, but about one magnetic run in fifty ended in another state."}, "notes": ["The hull is built from a list of measured and predicted phases of these elements, in the same method. Most of those were relaxed by a learned potential and then loosely by DFT, which in a few left the potential's cell as it was.", "A label such as Sr1 counts that element's sites, in the structure's order.", "The formation energy is relative to fcc Sr (ferromagnetic in r²SCAN, unlike the real metal; the moments lower that metal by about 8 meV per Sr atom), α-Ga and F₂ molecules.", "The gap of a halide in r²SCAN is typically 25 to 35% too narrow, by our tests."], "caution": "Some of these results are doubtful; see the notes after them.", "structure": {"cell": {"a": 14.389, "c": 7.348}, "sites": [["Sr", "8h", 0.0494, 0.2231, 0], ["Sr", "8h", 0.2538, 0.4312, 0], ["Ga", "4c", 0, 0.5, 0], ["Ga", "4e", 0, 0, 0.2519], ["Ga", "8h", 0.1851, 0.6673, 0], ["F", "2a", 0, 0, 0], ["F", "2b", 0, 0, 0.5], ["F", "4d", 0, 0.5, 0.25], ["F", "8h", 0.0663, 0.3872, 0], ["F", "8h", 0.1209, 0.5488, 0], ["F", "8h", 0.2253, 0.2585, 0], ["F", "16i", 0.0411, 0.8766, 0.2408], ["F", "16i", 0.0986, 0.7092, 0.1748], ["F", "16i", 0.1058, 0.2398, 0.3254]], "relaxed_in": "r²SCAN", "before_relaxation": {"source": "a calculated one from the Materials Project", "space_group": "I4", "cell": {"a": 14.661, "c": 7.453}, "sites": [["Sr", "8c", 0.0489, 0.2247, 0], ["Sr", "8c", 0.067, 0.752, 0.4974], ["Ga", "2a", 0, 0, 0.2395], ["Ga", "2a", 0, 0, 0.7376], ["Ga", "4b", 0, 0.5, 0.4924], ["Ga", "8c", 0.1673, 0.3152, 0.5], ["F", "2a", 0, 0, 0.4878], ["F", "2a", 0, 0, 0.9885], ["F", "4b", 0, 0.5, 0.2423], ["F", "8c", 0.0415, 0.8769, 0.7471], ["F", "8c", 0.0456, 0.8784, 0.2275], ["F", "8c", 0.049, 0.3802, 0.49], ["F", "8c", 0.0667, 0.3877, 0.9954], ["F", "8c", 0.0959, 0.7084, 0.1716], ["F", "8c", 0.1008, 0.7117, 0.8237], ["F", "8c", 0.1026, 0.2394, 0.3291], ["F", "8c", 0.1039, 0.2457, 0.6798], ["F", "8c", 0.2276, 0.2603, 0.0042]]}}, "values": {"formation_energy_eV_per_atom": -3.486, "energy_above_hull_meV_per_atom": 25, "cohesive_energy_eV_per_atom": 4.78, "band_gap_eV": 6.86, "gap_is_direct": false, "least_direct_gap_eV": 6.91, "density_g_per_cm3": 4.41, "volume_Å3_per_atom": 13.58, "magnetic_order": "none", "dimensions_of_bonding": 3, "is_polar": false, "nearest_neighbours_Å": {"Ga–F": 1.82, "Sr–F": 2.37}, "neighbours": {"Sr1": "11 F (8 at 2.37 to 2.67 and 3 at 3.29 to 3.34 Å)", "Sr2": "9 F at 2.51 to 2.82 Å", "Ga1 and Ga2": "6 F at 1.82 to 1.88 Å [GaF₆ octahedron, angles 82 to 98°]", "Ga3": "6 F at 1.87 to 1.94 Å [GaF₆ octahedron, angles 82 to 96°]", "F1, F2 and F3": "2 Ga at 1.82 to 1.85 Å (180° apart)", "F4": "1 Ga at 1.88 Å and 2 Sr at 2.37 and 2.77 Å", "F5": "2 Ga at 1.88 and 1.94 Å (140° apart) and 1 Sr at 2.55 Å", "F6, F8 and F9": "1 Ga at 1.87 to 1.90 Å and 2 Sr at 2.51 to 2.82 Å", "F7": "1 Ga at 1.87 Å and 3 Sr (1 at 2.62, 1 at 2.63 and 1 at 3.34 Å)"}, "shortest_distances_of_other_pairs_Å": {"Sr–Ga": 3.54, "Ga–Ga": 3.59}, "lowest_mixture_of_other_formulas": [{"formula": "Sr5Ga2F16", "space_group": "Ccce", "share_of_atoms": 0.657, "formation_energy_eV_per_atom": -3.792, "structure_is_by_analogy": true}, {"formula": "GaF3", "space_group": "R-3c", "share_of_atoms": 0.343, "formation_energy_eV_per_atom": -2.903, "structure_is_from": "the Materials Project"}], "energy_above_that_mixture_meV_per_atom": 1}, "notes_on_the_results": {"notes": ["DFT reaches this structure both by itself and after a learned potential has taken the relaxation's first steps. No distortion of lower symmetry was looked for, except any that an order of spins or orbitals brings, so the crystal may be unstable against one.", "The crystal's relaxation began in space group I4 with 56 atoms in the primitive cell, and ended within 0.03 Å of the higher symmetry of space group I4/m.", "Through its 11 F, Sr1 shares faces with 4 Sr and 2 Ga, edges with 1 Sr and 1 Ga, and corners with 3 Sr and 4 Ga. Through its 9 F, Sr2 shares faces with 2 Sr and 1 Ga, edges with 1 Sr and 1 Ga, and corners with 2 Sr and 5 Ga. Through its 6 F, Ga1 shares edges with 2 Sr, and corners with 2 Sr and 4 Ga (Ga–F–Ga 140 to 180°). Through its 6 F, Ga2 shares faces with 4 Sr, and corners with 4 Sr and 2 Ga (Ga–F–Ga 180°). Through its 6 F, Ga3 shares a face with 1 Sr, an edge with 1 Sr, and corners with 6 Sr and 1 Ga (Ga–F–Ga 140°).", "The crystal lies 25 meV per atom above another structure of this formula, one built by analogy with a form of SrAlF₅, in space group P2_1/c. That structure has a formation energy of −3.512 eV per atom and 13.3 Å³ per atom, and is listed with 56 atoms in its primitive cell. On its own mesh of k-points, that structure's gap is 7.0 eV in r²SCAN.", "No moments survive from a start with parallel spins.", "The band gap is indirect, from the zone-boundary point k = (1, 0, 0) to Γ. The least direct gap lies at Γ. Here k is in the reciprocal axes of the conventional cell."]}, "run_times": {"relaxation_and_ground_state": ["The learned potential PET-MAD, first guess at the structure, which DFT may not use (56 atoms): 27 s on 4 vCPUs (AMD EPYC).", "r²SCAN single point, 2 runs (56 atoms, 3×3×3 k-mesh, spin-polarised): 49 s to 2.4 min each on 4 vCPUs.", "r²SCAN relaxation (56 atoms, 3×3×3 k-mesh, 6 steps): 6 s on one H100 GPU.", "r²SCAN relaxation, 2 runs (56 atoms): 68 s (3×3×3 k-mesh, 6 steps) and 77 s (48 k-points, 2 steps) on 4 vCPUs.", "r²SCAN single point with band energies, 2 runs (56 atoms, 3×3×3 k-mesh): 58 s (bands at 16 k-points) and 1.8 min (bands at 38 k-points) on 4 vCPUs (AMD EPYC).", "Together these used 35 vCPU-minutes and 6 s of an H100."]}}